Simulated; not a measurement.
{"formula": "Sr5V3O12Br", "space_group": "P6_3/m", "property": "electronic permittivity and Born charges", "method": {"name": "HSE06 perturbation theory, with the ions held, on the structure from r²SCAN", "program": "dft", "known_error": "In our tests of HSE06 on 19 crystals without moments, the electronic permittivity was typically 2% from the measured one, and at worst 35% too low."}, "notes": ["The indices and the reflectance, at normal incidence, hold well below the gap and above the vibrations, and the polarisability is by Clausius and Mossotti's relation. A single permittivity is a mean over directions, and the single index and the reflectance follow from the mean electronic permittivity. The principal indices are listed lowest first, and the birefringence is their spread.", "Tensors have x along a and y in the plane of a and b, and a Born tensor is that of the atom at its site's listed position, with a row for each direction of the field. An element's sites are numbered in the structure's order.", "The structure's stability wasn't tested in HSE06.", "The remaining notes are on the crystal's structure and ground state.", "In our tests on thirteen oxides of pentavalent V, the gap in r²SCAN was from 13% narrower than the measured one to 30% wider, and more often wider."], "caution": "Some of these results are doubtful; see the notes after them.", "values": {"electronic_permittivity": 3.27, "refractive_index": 1.81, "principal_refractive_indices": [1.804, 1.812, 1.812], "birefringence": 0.009, "reflectance_below_the_gap": 0.083, "electronic_polarisability_Å3_per_formula_unit": 34.7, "electronic_permittivity_tensor": [[3.28, 0, 0], [0, 3.28, 0], [0, 0, 3.25]], "born_charges_e": [{"site": "Sr1", "mean": 2.62, "tensor": [[2.61, -0.19, 0], [0.19, 2.61, 0], [0, 0, 2.62]]}, {"site": "Sr2", "mean": 2.66, "tensor": [[2.71, 0.16, 0], [-0.02, 2.51, 0], [0, 0, 2.78]]}, {"site": "V", "mean": 3.5, "tensor": [[3.68, -0.25, 0], [-0.39, 3.5, 0], [0, 0, 3.33]]}, {"site": "O1", "mean": -1.99, "tensor": [[-3.37, -0.85, 0], [-0.82, -1.34, 0], [0, 0, -1.25]]}, {"site": "O2", "mean": -1.86, "tensor": [[-2.76, 0.83, 0], [0.84, -1.8, 0], [0, 0, -1.03]]}, {"site": "O3", "mean": -1.82, "tensor": [[-1.64, 0.29, 0.71], [0.33, -1.29, -0.61], [0.73, -0.59, -2.55]]}, {"site": "Br", "mean": -1.23, "tensor": [[-1.13, 0.08, 0], [-0.08, -1.13, 0], [0, 0, -1.45]]}]}, "structure": {"cell": {"a": 10.353, "c": 7.271}, "sites": [["Sr", "4f", "1/3", "2/3", 0.0035], ["Sr", "6h", 0.2611, 0.005, 0.25], ["V", "6h", 0.4103, 0.3744, 0.25], ["O", "6h", 0.1531, 0.6598, 0.25], ["O", "6h", 0.532, 0.1343, 0.25], ["O", "12i", 0.0964, 0.3568, 0.5627], ["Br", "2b", 0, 0, 0]], "relaxed_in": "r²SCAN", "starting_structure": "a calculated one from the Materials Project"}, "ground_state": {"method": "r²SCAN", "program": "dft", "energy_above_hull_meV_per_atom": 0, "magnetic_order": "none"}, "notes_on_the_results": {"notes": ["Those differ slightly, which adds to the error of any difference between the runs, and can by itself fail a check.", "The field's k-mesh was a little too coarse. So HSE06's response is corrected by two thirds of the change that r²SCAN shows from that mesh to a converged one, since HSE06's electronic permittivity changed by about that share in our tests. Uncorrected, the mean electronic permittivity is 3.27."]}, "run_times": {"this_property": ["HSE06 single point (42 atoms, 2×2×2 k-mesh): 14 s on 16 vCPUs (AMD EPYC).", "HSE06 DFPT permittivity and Born charges with their ground state (42 atoms, 2×2×2 k-mesh): 15 min on 32 vCPUs (Intel Xeon).", "r²SCAN DFPT permittivity and Born charges with their ground state (42 atoms, 2×2×2 k-mesh): 4.6 min on 16 vCPUs (Intel Xeon).", "r²SCAN DFPT permittivity and Born charges with their ground state (42 atoms, 36 k-points, further k-points of its own for the field's response): 55 s on 16 vCPUs (AMD EPYC).", "Together these used 9.7 vCPU-hours."]}}